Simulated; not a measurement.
{"formula": "Ba4TeS3", "space_group": "Cmmm", "property": "effective masses", "method": {"name": "r²SCAN+rVV10 without spin–orbit coupling or phonons, as the bare bands' conductivity masses, averaged over each edge's carriers at 300 K", "program": "The DFT code and BoltzTraP2 26.3.1", "known_error": "In our tests against HSE06 with spin–orbit coupling, r²SCAN's mean masses were 8% off for the electrons of 12 semiconductors and 13% off for the holes of nine, which were mostly too light."}, "notes": ["A carrier's mass is the harmonic mean over directions.", "The distance to the next band is the least at one k-point, among the states within 0.1 eV of the edge.", "Spin–orbit coupling on its heavy atoms can change the masses markedly.", "The remaining notes are on the crystal's structure and ground state.", "The gap in r²SCAN+rVV10 is typically 20 to 30% too narrow, by our tests.", "With spin–orbit coupling a gap in r²SCAN+rVV10 is usually too narrow, so it needn't be nearer the real one than the gap without."], "structure": {"cell": {"a": 9.276, "b": 13.112, "c": 4.629}, "sites": [["Ba", "4g", 0.2345, 0, 0], ["Ba", "4j", 0, 0.2426, 0.5], ["Te", "2c", 0.5, 0, 0.5], ["S", "2d", 0, 0, 0.5], ["S", "4e", 0.25, 0.25, 0]], "relaxed_in": "r²SCAN+rVV10", "starting_structure": "a calculated one from the Alexandria database"}, "values": {"electron_mass_mₑ": 0.45, "electron_masses_by_direction_mₑ": {"along c": 0.42, "along a": 0.43, "along b": 0.49}, "electron_density_of_states_mass_mₑ": 0.88, "effective_density_of_conduction_states_at_300_K_per_cm3": 2.1e+19, "conduction_bottom_at": "Γ", "distance_to_the_next_conduction_band_eV": 0.01, "hole_mass_mₑ": 0.74, "hole_masses_by_direction_mₑ": {"along c": 0.38, "along a": 0.86, "along b": 4.0}, "hole_density_of_states_mass_mₑ": 0.97, "effective_density_of_valence_states_at_300_K_per_cm3": 2.4e+19, "valence_top_at": "Γ", "distance_to_the_next_valence_band_eV": 0.07}, "ground_state": {"method": "r²SCAN+rVV10", "program": "dft", "energy_above_hull_meV_per_atom": 41, "magnetic_order": "none"}, "run_times": {"this_property": ["r²SCAN+rVV10 single point with band energies (8 atoms, 32 k-points, bands at 45 k-points): 13 s on 4 vCPUs (AMD EPYC).", "r²SCAN+rVV10 single point with band energies, 5 runs (8 atoms, 32 k-points): from 8 s (bands at 207 k-points) to 19 s (bands at 320 k-points) on 16 vCPUs (AMD EPYC), summing to 62 s.", "BoltzTraP2, band interpolation and Boltzmann transport (8 atoms, 7 bands, 581 irreducible k-points): 20 s on 4 vCPUs (AMD EPYC).", "Together these used 19 vCPU-minutes."]}}